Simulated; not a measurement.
{"formula": "U2RhIn8", "space_group": "P4/mmm", "property": "relaxed structure and formation energy", "method": {"name": "r²SCAN", "program": "dft", "known_error": "On compounds of Pa to Cm in our tests, with or without rVV10, it missed over 50 measured formation enthalpies by 0.07 to 0.08 eV per atom and 147 volumes by 2.2% on average."}, "notes": ["A learned potential took the relaxation's first steps, and DFT finished it. No distortion of lower symmetry was looked for, except any that an order of spins or orbitals brings, so the crystal may be unstable against one.", "The values with spin–orbit coupling rest on a further run, with no atom moved and the spins started along c. All the others leave it out. With Pa to Cm we haven't tested the coupling's effect on the formation energy, which can differ much between functionals.", "The hull is built from a list of measured and predicted phases of these elements, in the same method. Most of those were relaxed by a learned potential and then loosely by DFT, which in a few left the potential's cell as it was.", "In our tests the cohesive energies of 22 transition metals missed by 0.4 eV per atom on average, and a compound carries its elements' errors in proportion.", "In our tests the cohesive energies of Th to Cm missed by up to 1 eV per atom.", "The states at the Fermi level are averaged over about 0.1 eV.", "A label such as In1 counts that element's sites, in the structure's order.", "The formation energy is relative to α-U, fcc Rh and tetragonal In.", "Our list of phases has no other structure of this formula, so none was compared.", "A partly filled 5f shell has several states in r²SCAN, and a calculation can end in one that is up to 0.1 eV per atom above the lowest, with another gap and another ranking of the magnetic orders. In our tests, r²SCAN's volumes for metals with moments on uranium ran from 4% too small to 7% too large.", "The moments on uranium are the spins alone, without the orbital moment, which opposes the spin and is usually as large or larger. The real moments on uranium, and their order, may be quite different, and in many such metals they vanish.", "Uranium has no stable isotope, so this crystal is radioactive.", "DFT can miss strong correlation in the 5f bands of uranium, so the real states at the Fermi level may be quite different.", "r²SCAN can give a metal moments that are too large, or that the real one lacks, and can choose the wrong order."], "structure": {"cell": {"a": 4.634, "c": 12.2}, "sites": [["U", "2g", 0, 0, 0.3083], ["Rh", "1a", 0, 0, 0], ["In", "2e", 0, 0.5, 0.5], ["In", "2h", 0.5, 0.5, 0.3068], ["In", "4i", 0, 0.5, 0.1214]], "relaxed_in": "r²SCAN", "before_relaxation": {"source": "a calculated one from the Materials Project", "space_group": "P4/mmm", "cell": {"a": 4.646, "c": 12.174}, "sites": [["U", "2g", 0, 0, 0.3085], ["Rh", "1a", 0, 0, 0], ["In", "2e", 0, 0.5, 0.5], ["In", "2h", 0.5, 0.5, 0.3085], ["In", "4i", 0, 0.5, 0.1217]]}}, "values": {"formation_energy_eV_per_atom": -0.382, "energy_above_hull_meV_per_atom": 0, "cohesive_energy_eV_per_atom": 3.61, "band_gap_eV": 0.0, "states_at_fermi_level_per_eV_per_atom": 0.41, "unenhanced_sommerfeld_coefficient_mJ_per_K2_per_mol_of_atoms": 0.95, "density_g_per_cm3": 9.49, "volume_Å3_per_atom": 23.82, "magnetic_order": "antiferromagnetic", "kind_of_order_is_decided_in_this_method": true, "net_moment_μB_per_formula_unit": 0.0, "formation_energy_with_spin_orbit_eV_per_atom": -0.376, "band_gap_with_spin_orbit_eV": 0.0, "states_at_fermi_level_with_spin_orbit_per_eV_per_atom": 0.39, "dimensions_of_bonding": 3, "is_polar": false, "nearest_neighbours_Å": {"Rh–In": 2.75, "In–In": 2.96, "U–In": 3.25}, "neighbours": {"U": "12 In (4 at 3.25, 4 at 3.28 and 4 at 3.29 Å)", "Rh": "8 In at 2.75 Å [cube]", "In1": "8 In (4 at 3.28 and 4 at 3.30 Å) and 4 U at 3.29 Å [cuboctahedron]", "In2": "8 In (4 at 3.24 and 4 at 3.30 Å) and 4 U at 3.28 Å [cuboctahedron]", "In3": "2 Rh at 2.75 Å, 7 In (1 at 2.96, 2 at 3.24 and 4 at 3.28 Å) and 2 U at 3.25 Å"}, "shortest_distances_of_other_pairs_Å": {"U–Rh": 3.76}, "lowest_mixture_of_other_formulas": [{"formula": "URhIn5", "space_group": "P4/mmm", "share_of_atoms": 0.636, "formation_energy_eV_per_atom": -0.421, "structure_is_by_analogy": true}, {"formula": "UIn3", "space_group": "Pm-3m", "share_of_atoms": 0.364, "formation_energy_eV_per_atom": -0.309, "structure_is_from": "the Materials Project"}], "energy_above_that_mixture_meV_per_atom": -2}, "measured": ["The measured magnetic order is antiferromagnetic, down to 2 K, by specific heat and magnetisation, on a single crystal (Bartha et al., arXiv:1501.02154, 2015).", "The measured Néel temperature is 117 K, by specific heat and magnetisation, on a single crystal (Bartha et al., arXiv:1501.02154, 2015).", "The measured Weiss temperature is −240 K, along c, from a Curie–Weiss fit, on a single crystal (Bartha et al., arXiv:1501.02154, 2015).", "The measured effective moment of the f ion is 3.45 μB, along c, from a Curie–Weiss fit, on a single crystal (Bartha et al., arXiv:1501.02154, 2015).", "The measured Debye temperature is 150 K, from the low-temperature specific heat, on a single crystal (Bartha et al., arXiv:1501.02154, 2015).", "The measured Sommerfeld coefficient is 94 mJ/K² per mole of formula units, in the antiferromagnetic state, from 1 to 10 K, by specific heat, on a single crystal (Bartha et al., arXiv:1501.02154, 2015).", "A real order can be non-collinear, or repeat over a longer distance than any of the few arrangements that are calculated.", "Measured: Sommerfeld coefficient 8.55 mJ/(K² mol of atoms) (in the antiferromagnetic state, from 1 to 10 K, by specific heat, on a single crystal)."], "notes_on_the_results": {"notes": ["The relaxed crystal is itself among the listed phases, one from the Materials Project, and the Materials Project or the COD lists a sample in its space group."]}, "run_times": {"relaxation_and_ground_state": ["r²SCAN single point, 7 runs (11 atoms): from 25 s (32 k-points, spin-polarised) to 78 s (196 k-points, spin-polarised, light settings) on 4 vCPUs (AMD EPYC), summing to 5.8 min.", "r²SCAN single point, 12 runs (spin-polarised): from 29 s (22 atoms, 98 k-points, light settings) to 59 s (22 atoms, 108 k-points, light settings) on 16 vCPUs (AMD EPYC), summing to 8.7 min.", "r²SCAN relaxation, 2 runs (spin-polarised): 80 s (22 atoms, 72 k-points, 4 steps) and 90 s (11 atoms, 144 k-points, 5 steps) on 16 vCPUs (AMD EPYC).", "r²SCAN single point with band energies (22 atoms, 243 k-points, bands at 58 k-points, spin-polarised): 91 s on 16 vCPUs (AMD EPYC).", "r²SCAN single point with density of states (22 atoms, 75 k-points, 600-point k-mesh for the density of states, spin-polarised): 54 s on 16 vCPUs (AMD EPYC).", "r²SCAN+SOC single point with density of states (22 atoms, 75 k-points, 600-point k-mesh for the density of states): 19 min on 16 vCPUs (AMD EPYC).", "Together these used 9.2 vCPU-hours."]}}